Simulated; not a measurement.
{"formula": "NdNiAl", "space_group": "P-62m", "property": "phonon spectrum", "method": {"name": "harmonic phonons by finite displacements in r²SCAN", "program": "Our DFT code for the forces and phonopy 4.13 for the interpolation, with our own scripts for the force constants and sums", "known_error": "In our tests on crystals that r²SCAN makes metals without moments, the entropy at 298 K was typically 2% from the measured one and at worst 13% too low (13 crystals), the highest optical frequency at Γ, without any longitudinal shift, typically 4% and at worst 14% (14), and the zone's boundary wasn't tested."}, "notes": ["The force constants are from frozen waves at 6 distinct wavevectors, on a superlattice that is at least 14 Å across.", "The electrons are smeared by 0.15 eV, which weakens any anomaly that comes from the Fermi surface.", "The sums over the modes are given whether or not the crystal survives to each temperature, and leave out anharmonicity, thermal expansion and the electrons' part.", "The sums also lack the part of the 4f electrons that are held in the core.", "The k-points can move a metal's low modes far: in our tests a denser mesh raised one by half in one metal, and made a large imaginary one real in another.", "An instability that the Fermi surface causes between the calculated wavevectors could be missed, as could a weak one to a uniform strain.", "The Debye temperature is that of a Debye spectrum with the same mean frequency, and can lie far from the usual one, which rests on the sound waves.", "The dispersion's lines are in the reciprocal axes of the conventional cell, and run from Γ up to the wave that doubles the primitive cell. A point with * is interpolated, which is least sure for the lowest branches, and can make a real mode imaginary.", "Our tests of these vibrations against measurement had no crystal with a partly filled 4f shell in the core.", "The remaining notes are on the crystal's structure and ground state.", "A real form can lie above another if it is made at high pressure or temperature. DFT can also misrank two forms, as r²SCAN puts rutile above anatase, and hcp Co above bcc.", "Nd is calculated as trivalent, with its 4f electrons held in the core, so their moment and levels are left out. Its PAW file is pslibrary's, regenerated with an added f projector that was set by agreement with VASP."], "caution": "The crystal's structure or ground state is in some doubt; see the notes after the results.", "values": {"has_imaginary_modes": false, "highest_frequency_cm-1": 322, "optical_frequencies_at_gamma_cm-1": [88, 88, 93, 93, 101, 113, 113, 123, 123, 127, 139, 140, 140, 148, 157, 207, 216, 216, 250, 250, 265, 265, 277, 320], "frequencies_at_zone_boundary_cm-1": {"M": [54, 60, 65, 73, 80, 88, 96, 96, 118, 124, 127, 129, 135, 140, 141, 144, 146, 149, 203, 213, 216, 253, 256, 261, 263, 273, 316], "A": [70, 70, 79, 79, 102, 102, 102, 106, 106, 106, 108, 124, 124, 137, 137, 147, 155, 192, 199, 199, 201, 254, 254, 262, 270, 270, 322], "L": [71, 74, 77, 80, 89, 89, 94, 97, 104, 105, 110, 118, 124, 139, 142, 155, 157, 189, 206, 209, 212, 251, 252, 262, 263, 267, 322]}, "dispersion_cm-1": {"(ζ, 0, 0)": {"ζ = 0": [0, 0, 0, 88, 88, 93, 93, 101, 113, 113, 123, 123, 127, 139, 140, 140, 148, 157, 207, 216, 216, 250, 250, 265, 265, 277, 320], "ζ = 1/4*": [30, 38, 57, 80, 85, 86, 88, 104, 115, 116, 126, 129, 133, 140, 140, 141, 147, 153, 209, 211, 216, 251, 253, 263, 264, 275, 318], "ζ = 1/2": [54, 60, 65, 73, 80, 88, 96, 96, 118, 124, 127, 129, 135, 140, 141, 144, 146, 149, 203, 213, 216, 253, 256, 261, 263, 273, 316]}, "(ζ, ζ, 0)": {"ζ = 0": [0, 0, 0, 88, 88, 93, 93, 101, 113, 113, 123, 123, 127, 139, 140, 140, 148, 157, 207, 216, 216, 250, 250, 265, 265, 277, 320], "ζ = 1/3*": [54, 70, 70, 75, 77, 77, 104, 108, 108, 127, 128, 128, 129, 141, 141, 145, 145, 148, 209, 209, 214, 255, 255, 262, 262, 272, 316], "ζ = 1/2": [54, 60, 65, 73, 80, 88, 96, 96, 118, 124, 127, 129, 135, 140, 141, 144, 146, 149, 203, 213, 216, 253, 256, 261, 263, 273, 316]}, "(0, 0, ζ)": {"ζ = 0": [0, 0, 0, 88, 88, 93, 93, 101, 113, 113, 123, 123, 127, 139, 140, 140, 148, 157, 207, 216, 216, 250, 250, 265, 265, 277, 320], "ζ = 1/4": [52, 52, 80, 85, 85, 98, 98, 103, 115, 115, 115, 121, 121, 135, 135, 149, 150, 172, 201, 207, 207, 251, 251, 267, 267, 271, 322], "ζ = 1/2": [70, 70, 79, 79, 102, 102, 102, 106, 106, 106, 108, 124, 124, 137, 137, 147, 155, 192, 199, 199, 201, 254, 254, 262, 270, 270, 322]}}, "density_of_states": {"bin_width_cm-1": 20, "percent_of_modes": [0, 1, 3, 9, 13, 14, 13, 12, 1, 1, 11, 0, 7, 11, 0, 1, 2]}, "mean_frequency_cm-1": 157, "mean_frequency_by_element_cm-1": {"Nd": 100, "Ni": 130, "Al": 240}, "debye_temperature_of_the_mean_frequency_K": 301, "widest_gap_cm-1": 39, "branch_groups": [{"branches": 18, "range_cm-1": [0, 192], "kinetic_energy_percent": {"Ni": 48, "Nd": 48}}, {"branches": 3, "range_cm-1": [199, 216], "kinetic_energy_percent": {"Al": 89}}, {"branches": 5, "range_cm-1": [250, 277], "kinetic_energy_percent": {"Al": 94}}, {"branches": 1, "range_cm-1": [316, 322], "kinetic_energy_percent": {"Al": 98}}], "zero_point_energy_meV_per_atom": 29.2, "vibrational_free_energy_meV_per_atom": {"50 K": 29, "100 K": 24, "200 K": 3, "298 K": -28, "600 K": -169, "1000 K": -414}, "vibrational_entropy_J_per_K_mol_atoms": {"50 K": 4.0, "100 K": 12.7, "200 K": 26.4, "298 K": 35.5, "600 K": 52.4, "1000 K": 65.0}, "isochoric_heat_capacity_J_per_K_mol_atoms": {"50 K": 8.3, "100 K": 16.6, "200 K": 22.1, "298 K": 23.6, "600 K": 24.6, "1000 K": 24.8}, "isochoric_specific_heat_at_298_K_J_per_g_K": 0.308, "mean_on_site_force_constant_N_per_m": {"Nd": 98, "Ni": 63, "Al": 96}, "rms_displacement_along_one_axis_at_298_K_Å": {"Nd": 0.087, "Ni": 0.102, "Al": 0.09}, "rms_displacement_along_one_axis_at_0_K_Å": {"Nd": 0.036, "Ni": 0.049, "Al": 0.054}, "rms_displacement_by_axis_at_298_K_Å": {"Nd": {"c": 0.09, "perpendicular to c": 0.086}, "Ni": {"c": 0.087, "perpendicular to c": 0.109}, "Al": {"c": 0.086, "perpendicular to c": 0.092}}}, "structure": {"cell": {"a": 7.017, "c": 4.065}, "sites": [["Nd", "3f", 0.4202, 0, 0], ["Ni", "1a", 0, 0, 0], ["Ni", "2d", "1/3", "2/3", 0.5], ["Al", "3g", 0.7745, 0, 0.5]], "relaxed_in": "r²SCAN", "starting_structure": "a calculated one from the Materials Project"}, "ground_state": {"method": "r²SCAN", "program": "our DFT code", "energy_above_hull_meV_per_atom": 7, "magnetic_order_without_4f_moments": "none"}, "notes_on_the_results": {"notes": ["The zone's boundary is listed only where a wave doubles the cell. The softest mode there has 67% of its kinetic energy on Nd and 29% on Ni, and moves the atoms mostly perpendicular to c.", "The remaining notes are on the crystal's structure and ground state.", "The crystal lies 7 meV per atom above another structure of this formula, one built by analogy with a form of LaNiAl, in space group Pnma."]}, "run_times": {"this_property": ["Our DFT code, r²SCAN single point (9 atoms, 576 k-points): 64 s on 4 vCPUs (Intel Xeon).", "Our DFT code, r²SCAN single point, 39 runs: from 42 s (9 atoms, 576 k-points) to 5.7 min (36 atoms, 144 k-points) on 16 vCPUs, summing to 95 min.", "phonopy, phonon spectrum and thermal properties from given force constants (9 atoms): 1 s on 4 vCPUs (Intel Xeon).", "phonopy, phonon density of states from given force constants (9 atoms): 1 s on 4 vCPUs (Intel Xeon).", "phonopy, phonon dispersion from given force constants (9 atoms): 1 s on 4 vCPUs (Intel Xeon).", "Together these used 25 vCPU-hours."]}}